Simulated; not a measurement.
{"material": "amorphous Al₀.₅Si₀.₅O₁.₀₇N₀.₄₆ on Ga₂AsP", "family": "amorphous insulators on silicon, germanium and other cubic channels", "design": {"channel": "Ga2AsP", "host": "Si", "guest": "Al", "share": 0.5, "nitrogen": 0.3}, "what": "one periodic stack of amorphous Al₀.₅Si₀.₅O₁.₀₇N₀.₄₆ and Ga₂AsP(001), with two interfaces", "formula": "Al30Ga48As20N30O72P20Si30", "method": "A stack is periodic, with two abrupt interfaces on Ga₂AsP(001), and has no native oxide, interlayer, hydrogen or fixed charge. Both of the channel's faces end in Ga. The insulator has just enough extra anions to take the electrons of the faces' cut bonds. The channel is an unstrained, ordered cell of eight atoms, and not a random alloy. The insulator was melted and quenched between the faces by the learned potential PET-MAD, with every mass set to 25 u, under restraints that keep the channel whole, its back bonds free of anions, the anions apart and the film unpolarised. Then r²SCAN relaxed it for up to about eight steps at one k-point, with the channel's inner planes held, and lined up the two sides by the potentials at their atoms. The insulator's edges are medians over 6 cells of the glass alone, which PET-MAD quenched and r²SCAN relaxed. They are from PBE0 with 1/ε∞ of exact exchange, in one snapshot of PET-MAD's zero-point and 300 K vibrations. The channel's edges are HSE06's at r²SCAN's lattice, with the valence edge raised as spin–orbit coupling raises r²SCAN's. The code is our DFT code, but for the channel's lattice and spin–orbit shift and the glass's ε∞, which are VASP's.", "check_against_measurements": {"summary": "This method failed its check, against internal photoemission from one group on 12 channels and photoemission from seven groups on silicon. Between channels, a change in the insulator's conduction edge over the channel's valence edge was 0.68 eV off (root mean square), where 0.5 was allowed and predicting no change gives 0.70. A change of insulator was 0.69 eV off for electrons, against 0.64, and 0.87 for holes, against 0.92. Without silica, both were about twice as far off as predicting no change. Against internal photoemission, the conduction edges of insulators other than silica lay 0.5 eV too low on silicon, on average, and 0.5 eV too high on germanium. Barriers for holes were 0.7 eV too high on average, and Al₂O₃'s and HfO₂'s on silicon 0.9 to 2.3 eV too high. Nine of the alloy channels weren't compared, SiGe among them. The channel's gap, which the barrier for electrons subtracts, is unchecked, as are the density, the permittivity and the bonds.", "properties": {}}, "caveats": ["The potential feels no long-range field, and it sets where the ions near the interface end up, and so the interface's dipole. Melting eight pairs again in r²SCAN moved their mean barriers by up to 0.7 eV, and the standard errors leave that out.", "A stack has a gap if r²SCAN gives it over 0.3 eV at its one k-point. The others are averaged in, and the mean is unsound if they are the majority.", "By our own rule, a cell is partly crystallised if its cations' strongest Bragg peak is over half a perfect crystal's. Glassy ones have 0.15 to 0.4 of it, and some lie between.", "The hybrid's gaps of these glasses can miss those of real films by about 2 eV either way. Silica's is 9.9 eV against a measured 8.9 (Afanas'ev and Stesmans, 2000)."], "this_stack": {"electron_barrier_ev": 3.34, "hole_barrier_ev": 1.258, "r2scan_gap_at_one_k_point_ev": 0.5}, "mean_of_all_stacks": {"electron_barrier_ev": 2.477, "hole_barrier_ev": 2.123, "percent_with_a_gap": 90.0}, "partly_crystallised": false, "strongest_bragg_peak_of_the_cations": 0.174, "mean_atom_of_the_channel_faces": {"bonds_to_insulator_anions": 1.938, "bonds_to_insulator_cations": 0.25, "bonds_along_the_face": 0.0, "share_with_under_four_bonds": 0.125}, "largest_force_left_ev_angstrom": 0.05, "quench_ps": 13.8, "structure_from_learned_potential": {"lattice_angstrom": [[11.115, 0.0, 0.0], [0.0, 11.115, 0.0], [0.0, 0.0, 31.759]], "sites_fractional": [["Ga", 0.0679, 0.0383, 0.4377], ["Ga", 0.2552, 0.2584, 0.4291], ["Ga", 0.0481, 0.5476, 0.438], ["Ga", 0.2485, 0.7429, 0.4192], ["Ga", 0.5451, 0.0311, 0.4401], ["Ga", 0.7401, 0.2604, 0.4484], ["Ga", 0.454, 0.4662, 0.4336], ["Ga", 0.6997, 0.7547, 0.4478], ["P", 0.1249, 0.3882, 0.3924], ["As", 0.3897, 0.1243, 0.3941], ["P", 0.1308, 0.8864, 0.3859], ["As", 0.388, 0.6193, 0.3866], ["P", 0.6205, 0.3722, 0.3986], ["As", 0.887, 0.1354, 0.4033], ["P", 0.6379, 0.8892, 0.3939], ["As", 0.8659, 0.6337, 0.4035], ["Ga", 0.0015, 0.2524, 0.3516], ["Ga", 0.2553, 0.0074, 0.3469], ["Ga", 0.9963, 0.7498, 0.3514], ["Ga", 0.2454, 0.4999, 0.3463], ["Ga", 0.5087, 0.2521, 0.3494], ["Ga", 0.7636, 0.0102, 0.3522], ["Ga", 0.5187, 0.763, 0.3489], ["Ga", 0.7493, 0.5038, 0.3541], ["P", 0.125, 0.125, 0.3062], ["As", 0.375, 0.375, 0.3062], ["P", 0.125, 0.625, 0.3062], ["As", 0.375, 0.875, 0.3062], ["P", 0.625, 0.125, 0.3062], ["As", 0.875, 0.375, 0.3062], ["P", 0.625, 0.625, 0.3062], ["As", 0.875, 0.875, 0.3062], ["Ga", 0.0044, 0.0, 0.2625], ["Ga", 0.2456, 0.25, 0.2625], ["Ga", 0.0044, 0.5, 0.2625], ["Ga", 0.2456, 0.75, 0.2625], ["Ga", 0.5044, 0.0, 0.2625], ["Ga", 0.7456, 0.25, 0.2625], ["Ga", 0.5044, 0.5, 0.2625], ["Ga", 0.7456, 0.75, 0.2625], ["P", 0.125, 0.375, 0.2187], ["As", 0.375, 0.125, 0.2187], ["P", 0.125, 0.875, 0.2187], ["As", 0.375, 0.625, 0.2187], ["P", 0.625, 0.375, 0.2187], ["As", 0.875, 0.125, 0.2187], ["P", 0.625, 0.875, 0.2187], ["As", 0.875, 0.625, 0.2187], ["Ga", 0.0044, 0.25, 0.175], ["Ga", 0.2456, 0.0, 0.175], ["Ga", 0.0044, 0.75, 0.175], ["Ga", 0.2456, 0.5, 0.175], ["Ga", 0.5044, 0.25, 0.175], ["Ga", 0.7456, 0.0, 0.175], ["Ga", 0.5044, 0.75, 0.175], ["Ga", 0.7456, 0.5, 0.175], ["P", 0.125, 0.125, 0.1312], ["As", 0.375, 0.375, 0.1312], ["P", 0.125, 0.625, 0.1312], ["As", 0.375, 0.875, 0.1312], ["P", 0.625, 0.125, 0.1312], ["As", 0.875, 0.375, 0.1312], ["P", 0.625, 0.625, 0.1312], ["As", 0.875, 0.875, 0.1312], ["Ga", 0.9996, 0.0117, 0.0862], ["Ga", 0.2368, 0.2605, 0.0874], ["Ga", 0.9943, 0.5097, 0.0877], ["Ga", 0.246, 0.7531, 0.0867], ["Ga", 0.4974, 0.0081, 0.0886], ["Ga", 0.7437, 0.2522, 0.0868], ["Ga", 0.5111, 0.4938, 0.0866], ["Ga", 0.7417, 0.7532, 0.0877], ["P", 0.1094, 0.3867, 0.0414], ["As", 0.3623, 0.1335, 0.0448], ["P", 0.1182, 0.8845, 0.0439], ["As", 0.3926, 0.6319, 0.0427], ["P", 0.6163, 0.3582, 0.0417], ["As", 0.8757, 0.1439, 0.0384], ["P", 0.6297, 0.8925, 0.0477], ["As", 0.862, 0.6264, 0.0405], ["Ga", 0.9687, 0.294, 0.9899], ["Ga", 0.2495, 0.9971, 0.0009], ["Ga", 0.9714, 0.785, 0.0039], ["Ga", 0.2174, 0.5448, 0.0136], ["Ga", 0.5068, 0.2005, 0.9929], ["Ga", 0.7396, 0.0158, 0.9977], ["Ga", 0.4961, 0.7916, 0.0038], ["Ga", 0.7337, 0.485, 0.9994], ["Si", 0.1748, 0.8958, 0.5744], ["O", 0.9476, 0.2886, 0.7569], ["Si", 0.267, 0.6572, 0.6571], ["N", 0.1725, 0.7803, 0.5384], ["O", 0.5631, 0.9418, 0.8887], ["O", 0.1497, 0.1193, 0.8758], ["Al", 0.2302, 0.277, 0.5946], ["O", 0.1653, 0.6836, 0.9889], ["Al", 0.1167, 0.6288, 0.5253], ["N", 0.1455, 0.6734, 0.4641], ["O", 0.7252, 0.6034, 0.5631], ["Si", 0.7947, 0.2879, 0.7578], ["Si", 0.6336, 0.6099, 0.7711], ["O", 0.3592, 0.4858, 0.7488], ["O", 0.7764, 0.8381, 0.9024], ["N", 0.333, 0.1758, 0.6204], ["O", 0.3922, 0.9181, 0.9868], ["Al", 0.7362, 0.5211, 0.6983], ["O", 0.9628, 0.7547, 0.7769], ["Si", 0.3089, 0.2026, 0.7624], ["Si", 0.19, 0.4413, 0.7614], ["Al", 0.569, 0.086, 0.5295], ["Al", 0.3974, 0.449, 0.8038], ["Al", 0.8078, 0.2675, 0.5376], ["Al", 0.5691, 0.6438, 0.5641], ["Al", 0.2197, 0.4038, 0.5067], ["Si", 0.9742, 0.3592, 0.632], ["Al", 0.7035, 0.4676, 0.829], ["Si", 0.1571, 0.8966, 0.6926], ["O", 0.6779, 0.1984, 0.557], ["O", 0.2466, 0.0828, 0.7878], ["N", 0.8087, 0.3584, 0.4876], ["Si", 0.4936, 0.1643, 0.8245], ["N", 0.188, 0.2901, 0.7414], ["O", 0.5874, 0.7079, 0.8759], ["Al", 0.9331, 0.6126, 0.7617], ["O", 0.3816, 0.6191, 0.6847], ["O", 0.2296, 0.2775, 0.5376], ["O", 0.0073, 0.7678, 0.9417], ["Si", 0.4712, 0.9554, 0.8476], ["O", 0.0752, 0.5254, 0.946], ["O", 0.7618, 0.7718, 0.4985], ["O", 0.5353, 0.7125, 0.4594], ["Si", 0.9296, 0.9021, 0.5964], ["O", 0.9382, 0.9347, 0.5448], ["Al", 0.2983, 0.0856, 0.9036], ["O", 0.8786, 0.5926, 0.7071], ["Al", 0.7115, 0.3194, 0.6635], ["N", 0.6193, 0.9955, 0.5792], ["Al", 0.4793, 0.9724, 0.9418], ["O", 0.2189, 0.0117, 0.6691], ["O", 0.3636, 0.5851, 0.8377], ["O", 0.9546, 0.4334, 0.8871], ["O", 0.0839, 0.9226, 0.4767], ["O", 0.4052, 0.9023, 0.7471], ["N", 0.8522, 0.2665, 0.6354], ["O", 0.0688, 0.4585, 0.4934], ["O", 0.706, 0.4765, 0.6437], ["O", 0.5278, 0.9368, 0.4882], ["O", 0.3879, 0.148, 0.7243], ["O", 0.6255, 0.5516, 0.9633], ["O", 0.4822, 0.5135, 0.5628], ["Al", 0.1256, 0.0452, 0.8236], ["Si", 0.7407, 0.0316, 0.7168], ["Al", 0.7999, 0.5077, 0.601], ["O", 0.3263, 0.3888, 0.4639], ["N", 0.7068, 0.4693, 0.8883], ["Si", 0.4072, 0.7864, 0.5889], ["Al", 0.9118, 0.4607, 0.5145], ["O", 0.3367, 0.9283, 0.9066], ["Al", 0.5519, 0.8965, 0.7701], ["O", 0.184, 0.9004, 0.8333], ["N", 0.7586, 0.3212, 0.8106], ["O", 0.805, 0.0855, 0.8386], ["Al", 0.9012, 0.8891, 0.9286], ["O", 0.2102, 0.4165, 0.8933], ["N", 0.0523, 0.2694, 0.9386], ["N", 0.3161, 0.9106, 0.5965], ["O", 0.0281, 0.3709, 0.682], ["N", 0.5464, 0.0231, 0.807], ["Al", 0.0263, 0.5359, 0.6894], ["N", 0.3244, 0.6611, 0.6063], ["Si", 0.0451, 0.2657, 0.7199], ["Si", 0.8264, 0.3914, 0.9083], ["N", 0.5556, 0.7605, 0.6077], ["Al", 0.8262, 0.7217, 0.5439], ["O", 0.4553, 0.9952, 0.657], ["O", 0.3187, 0.8342, 0.4686], ["O", 0.8089, 0.2506, 0.8951], ["O", 0.0014, 0.1486, 0.6915], ["N", 0.5942, 0.2047, 0.8649], ["O", 0.0815, 0.309, 0.6042], ["N", 0.3997, 0.8288, 0.8307], ["Si", 0.6359, 0.8136, 0.9042], ["Si", 0.5836, 0.4721, 0.9226], ["O", 0.9519, 0.6181, 0.5318], ["O", 0.5826, 0.3258, 0.941], ["O", 0.4664, 0.3962, 0.6807], ["O", 0.8555, 0.8977, 0.9821], ["N", 0.1509, 0.0413, 0.554], ["Si", 0.3478, 0.5287, 0.5812], ["O", 0.001, 0.0181, 0.7906], ["Si", 0.0728, 0.1245, 0.9221], ["Si", 0.5661, 0.1924, 0.918], ["Si", 0.461, 0.805, 0.4906], ["O", 0.6065, 0.967, 0.7227], ["O", 0.9383, 0.1786, 0.5321], ["Si", 0.1729, 0.8168, 0.488], ["O", 0.8413, 0.3957, 0.9621], ["O", 0.859, 0.4027, 0.5638], ["O", 0.0128, 0.8912, 0.6934], ["Al", 0.2601, 0.1266, 0.5202], ["O", 0.3277, 0.4035, 0.6077], ["O", 0.5688, 0.8231, 0.9508], ["Si", 0.0799, 0.4077, 0.9134], ["O", 0.1688, 0.8884, 0.7454], ["O", 0.39, 0.0832, 0.8551], ["Si", 0.9002, 0.127, 0.653], ["N", 0.9438, 0.0516, 0.609], ["O", 0.4153, 0.119, 0.5212], ["O", 0.1842, 0.1463, 0.4657], ["N", 0.2213, 0.684, 0.901], ["N", 0.4255, 0.1455, 0.9341], ["Al", 0.6729, 0.1221, 0.6114], ["O", 0.9671, 0.0281, 0.9189], ["O", 0.151, 0.5742, 0.6594], ["O", 0.4477, 0.5012, 0.9096], ["N", 0.5595, 0.5277, 0.8084], ["N", 0.6206, 0.0883, 0.9614], ["O", 0.8268, 0.9353, 0.7453], ["O", 0.234, 0.7886, 0.6733], ["O", 0.1876, 0.0687, 0.9504], ["O", 0.0649, 0.8483, 0.6063], ["Si", 0.9977, 0.0692, 0.5567], ["N", 0.415, 0.2696, 0.7976], ["Al", 0.8456, 0.0481, 0.7882], ["N", 0.0754, 0.5274, 0.7461], ["Al", 0.4932, 0.6786, 0.8327], ["Al", 0.9906, 0.8841, 0.7499], ["O", 0.5969, 0.7502, 0.7857], ["O", 0.2397, 0.5257, 0.5423], ["O", 0.636, 0.1381, 0.4725], ["Al", 0.2721, 0.8184, 0.8716], ["N", 0.5947, 0.5791, 0.7214], ["N", 0.7627, 0.0633, 0.665], ["Si", 0.1208, 0.6675, 0.9395], ["Si", 0.4547, 0.5162, 0.7087], ["Al", 0.2835, 0.9069, 0.7842], ["N", 0.8066, 0.8109, 0.596], ["O", 0.591, 0.2405, 0.6373], ["Si", 0.6605, 0.8636, 0.5976], ["Al", 0.4526, 0.0136, 0.7101], ["N", 0.4509, 0.7471, 0.5381], ["N", 0.7431, 0.3664, 0.7168], ["O", 0.9401, 0.5036, 0.6293], ["Si", 0.33, 0.0281, 0.634], ["N", 0.759, 0.1421, 0.7521], ["Si", 0.7462, 0.2137, 0.8495], ["Al", 0.3066, 0.542, 0.8866], ["O", 0.7769, 0.5746, 0.7863], ["O", 0.2336, 0.4259, 0.8085], ["Al", 0.4362, 0.2928, 0.6412]]}, "structure_after_r2scan": {"lattice_angstrom": [[11.115, 0.0, 0.0], [0.0, 11.115, 0.0], [0.0, 0.0, 31.759]], "sites_fractional": [["Ga", 0.0668, 0.0256, 0.4385], ["Ga", 0.2533, 0.2477, 0.4297], ["Ga", 0.0448, 0.5342, 0.4386], ["Ga", 0.2457, 0.7327, 0.4198], ["Ga", 0.5395, 0.0169, 0.4414], ["Ga", 0.7354, 0.2461, 0.4494], ["Ga", 0.4513, 0.4591, 0.435], ["Ga", 0.6952, 0.7424, 0.4488], ["P", 0.124, 0.3794, 0.3924], ["As", 0.389, 0.1171, 0.3945], ["P", 0.1311, 0.8796, 0.3857], ["As", 0.3855, 0.6115, 0.3869], ["P", 0.6179, 0.3652, 0.3996], ["As", 0.8859, 0.1263, 0.4036], ["P", 0.6361, 0.8804, 0.3945], ["As", 0.8649, 0.6264, 0.4039], ["Ga", 0.9979, 0.2474, 0.3519], ["Ga", 0.253, 0.0046, 0.3472], ["Ga", 0.9939, 0.746, 0.3519], ["Ga", 0.2419, 0.4956, 0.3466], ["Ga", 0.5061, 0.249, 0.35], ["Ga", 0.7603, 0.0061, 0.3528], ["Ga", 0.5155, 0.7587, 0.3495], ["Ga", 0.7462, 0.5005, 0.3546], ["P", 0.125, 0.125, 0.3062], ["As", 0.375, 0.375, 0.3062], ["P", 0.125, 0.625, 0.3062], ["As", 0.375, 0.875, 0.3062], ["P", 0.625, 0.125, 0.3062], ["As", 0.875, 0.375, 0.3062], ["P", 0.625, 0.625, 0.3062], ["As", 0.875, 0.875, 0.3062], ["Ga", 0.0044, 0.0, 0.2625], ["Ga", 0.2456, 0.25, 0.2625], ["Ga", 0.0044, 0.5, 0.2625], ["Ga", 0.2456, 0.75, 0.2625], ["Ga", 0.5044, 0.0, 0.2625], ["Ga", 0.7456, 0.25, 0.2625], ["Ga", 0.5044, 0.5, 0.2625], ["Ga", 0.7456, 0.75, 0.2625], ["P", 0.125, 0.375, 0.2187], ["As", 0.375, 0.125, 0.2187], ["P", 0.125, 0.875, 0.2187], ["As", 0.375, 0.625, 0.2187], ["P", 0.625, 0.375, 0.2187], ["As", 0.875, 0.125, 0.2187], ["P", 0.625, 0.875, 0.2187], ["As", 0.875, 0.625, 0.2187], ["Ga", 0.0044, 0.25, 0.175], ["Ga", 0.2456, 0.0, 0.175], ["Ga", 0.0044, 0.75, 0.175], ["Ga", 0.2456, 0.5, 0.175], ["Ga", 0.5044, 0.25, 0.175], ["Ga", 0.7456, 0.0, 0.175], ["Ga", 0.5044, 0.75, 0.175], ["Ga", 0.7456, 0.5, 0.175], ["P", 0.125, 0.125, 0.1312], ["As", 0.375, 0.375, 0.1312], ["P", 0.125, 0.625, 0.1312], ["As", 0.375, 0.875, 0.1312], ["P", 0.625, 0.125, 0.1312], ["As", 0.875, 0.375, 0.1312], ["P", 0.625, 0.625, 0.1312], ["As", 0.875, 0.875, 0.1312], ["Ga", 0.0004, 0.0093, 0.0862], ["Ga", 0.237, 0.2588, 0.0871], ["Ga", 0.995, 0.5072, 0.0871], ["Ga", 0.2455, 0.7504, 0.0868], ["Ga", 0.498, 0.0069, 0.0883], ["Ga", 0.7443, 0.2494, 0.0868], ["Ga", 0.5126, 0.4911, 0.0868], ["Ga", 0.7437, 0.7492, 0.0875], ["P", 0.1056, 0.3767, 0.0415], ["As", 0.3598, 0.1281, 0.0444], ["P", 0.1154, 0.8771, 0.0445], ["As", 0.388, 0.624, 0.0434], ["P", 0.6122, 0.3511, 0.0425], ["As", 0.8717, 0.134, 0.0386], ["P", 0.6267, 0.8851, 0.0483], ["As", 0.8585, 0.6178, 0.0398], ["Ga", 0.9628, 0.281, 0.9899], ["Ga", 0.2463, 0.9872, 0.0013], ["Ga", 0.9708, 0.7741, 0.0042], ["Ga", 0.2147, 0.5325, 0.0138], ["Ga", 0.5005, 0.1886, 0.9907], ["Ga", 0.7357, 0.0029, 0.9975], ["Ga", 0.4921, 0.7814, 0.0054], ["Ga", 0.7299, 0.4722, 0.999], ["Si", 0.1698, 0.8747, 0.5751], ["O", 0.9411, 0.2614, 0.7576], ["Si", 0.2601, 0.6331, 0.6576], ["N", 0.1676, 0.7605, 0.5387], ["O", 0.5552, 0.9198, 0.8897], ["O", 0.1432, 0.0996, 0.8763], ["Al", 0.2246, 0.256, 0.5956], ["O", 0.1568, 0.6691, 0.99], ["Al", 0.1132, 0.6094, 0.5258], ["N", 0.1421, 0.6588, 0.4637], ["O", 0.7214, 0.5813, 0.5645], ["Si", 0.7884, 0.2626, 0.7582], ["Si", 0.6246, 0.5851, 0.772], ["O", 0.3506, 0.4621, 0.7495], ["O", 0.7679, 0.8156, 0.9046], ["N", 0.3251, 0.154, 0.622], ["O", 0.3892, 0.9073, 0.9889], ["Al", 0.7289, 0.4971, 0.6996], ["O", 0.9562, 0.7288, 0.7786], ["Si", 0.3023, 0.1779, 0.7631], ["Si", 0.183, 0.4166, 0.762], ["Al", 0.566, 0.0653, 0.5308], ["Al", 0.3886, 0.4247, 0.8045], ["Al", 0.8037, 0.2465, 0.5381], ["Al", 0.5652, 0.6224, 0.5654], ["Al", 0.2163, 0.385, 0.5076], ["Si", 0.9683, 0.3339, 0.6329], ["Al", 0.6965, 0.444, 0.829], ["Si", 0.1511, 0.8714, 0.6941], ["O", 0.6732, 0.1778, 0.5573], ["O", 0.2398, 0.0582, 0.7889], ["N", 0.8059, 0.3407, 0.4886], ["Si", 0.488, 0.1406, 0.8248], ["N", 0.1817, 0.2648, 0.742], ["O", 0.5767, 0.6857, 0.8779], ["Al", 0.9271, 0.5878, 0.762], ["O", 0.375, 0.5937, 0.6849], ["O", 0.2273, 0.2581, 0.5382], ["O", 0.0008, 0.751, 0.9426], ["Si", 0.4651, 0.9321, 0.8478], ["O", 0.0673, 0.5075, 0.9474], ["O", 0.7565, 0.7493, 0.4998], ["O", 0.5313, 0.6943, 0.459], ["Si", 0.9255, 0.8795, 0.5971], ["O", 0.9345, 0.9115, 0.5454], ["Al", 0.2923, 0.0664, 0.9036], ["O", 0.8715, 0.5693, 0.7077], ["Al", 0.7059, 0.2956, 0.6643], ["N", 0.6154, 0.9736, 0.5795], ["Al", 0.4716, 0.9544, 0.9419], ["O", 0.213, 0.9867, 0.6707], ["O", 0.356, 0.562, 0.8386], ["O", 0.9477, 0.4151, 0.8878], ["O", 0.0818, 0.9062, 0.476], ["O", 0.3988, 0.877, 0.7484], ["N", 0.8459, 0.2415, 0.6361], ["O", 0.066, 0.4414, 0.4935], ["O", 0.6996, 0.4526, 0.6447], ["O", 0.5285, 0.9164, 0.4882], ["O", 0.3828, 0.1214, 0.7258], ["O", 0.6183, 0.5348, 0.9637], ["O", 0.4774, 0.4931, 0.5632], ["Al", 0.118, 0.022, 0.8242], ["Si", 0.7345, 0.0059, 0.7175], ["Al", 0.7946, 0.4839, 0.6023], ["O", 0.3233, 0.3778, 0.4643], ["N", 0.6988, 0.4482, 0.8888], ["Si", 0.4023, 0.7655, 0.5898], ["Al", 0.9089, 0.4412, 0.5157], ["O", 0.328, 0.9087, 0.909], ["Al", 0.5466, 0.872, 0.7706], ["O", 0.1759, 0.8784, 0.8352], ["N", 0.7542, 0.2984, 0.8112], ["O", 0.8003, 0.0632, 0.8397], ["Al", 0.8938, 0.8709, 0.9291], ["O", 0.2035, 0.3979, 0.8948], ["N", 0.0458, 0.252, 0.9394], ["N", 0.3105, 0.8894, 0.5974], ["O", 0.0227, 0.345, 0.6826], ["N", 0.5408, 0.9988, 0.8078], ["Al", 0.0191, 0.5106, 0.6898], ["N", 0.3184, 0.6398, 0.6069], ["Si", 0.0388, 0.2399, 0.7206], ["Si", 0.8193, 0.372, 0.9084], ["N", 0.5509, 0.7399, 0.6087], ["Al", 0.822, 0.6996, 0.5451], ["O", 0.4489, 0.9718, 0.6578], ["O", 0.3156, 0.8183, 0.4697], ["O", 0.8024, 0.2306, 0.8962], ["O", 0.9944, 0.123, 0.6922], ["N", 0.5893, 0.1828, 0.8649], ["O", 0.0753, 0.2863, 0.6043], ["N", 0.3914, 0.8064, 0.8322], ["Si", 0.627, 0.7921, 0.9055], ["Si", 0.5767, 0.4537, 0.9231], ["O", 0.9485, 0.5977, 0.5327], ["O", 0.5749, 0.3063, 0.942], ["O", 0.4581, 0.3701, 0.6822], ["O", 0.8517, 0.8844, 0.983], ["N", 0.1463, 0.0204, 0.554], ["Si", 0.3435, 0.5074, 0.5821], ["O", 0.9936, 0.9922, 0.7917], ["Si", 0.0669, 0.1071, 0.9225], ["Si", 0.5619, 0.1725, 0.9176], ["Si", 0.4583, 0.7859, 0.4915], ["O", 0.6001, 0.9416, 0.7233], ["O", 0.9318, 0.1546, 0.5319], ["Si", 0.1688, 0.7999, 0.489], ["O", 0.8348, 0.379, 0.9626], ["O", 0.8559, 0.3811, 0.5646], ["O", 0.0066, 0.8648, 0.6949], ["Al", 0.2567, 0.1069, 0.521], ["O", 0.3232, 0.3818, 0.6082], ["O", 0.5617, 0.806, 0.9524], ["Si", 0.0726, 0.3903, 0.9141], ["O", 0.1621, 0.8625, 0.7469], ["O", 0.385, 0.0603, 0.8558], ["Si", 0.8937, 0.1016, 0.6536], ["N", 0.9394, 0.0289, 0.6093], ["O", 0.412, 0.0965, 0.5204], ["O", 0.182, 0.1334, 0.4656], ["N", 0.216, 0.664, 0.9028], ["N", 0.4201, 0.1268, 0.934], ["Al", 0.6677, 0.1002, 0.6117], ["O", 0.9624, 0.0092, 0.9201], ["O", 0.1445, 0.5494, 0.6599], ["O", 0.4396, 0.4806, 0.9115], ["N", 0.5511, 0.5034, 0.8094], ["N", 0.616, 0.0727, 0.9614], ["O", 0.8199, 0.9097, 0.7466], ["O", 0.2279, 0.7637, 0.6748], ["O", 0.1827, 0.0549, 0.9512], ["O", 0.0606, 0.8256, 0.607], ["Si", 0.9927, 0.0469, 0.557], ["N", 0.4079, 0.2456, 0.7984], ["Al", 0.8384, 0.024, 0.7889], ["N", 0.0678, 0.5023, 0.7467], ["Al", 0.4855, 0.6553, 0.8335], ["Al", 0.9834, 0.858, 0.7513], ["O", 0.5876, 0.7252, 0.7873], ["O", 0.2357, 0.5063, 0.5429], ["O", 0.6327, 0.1224, 0.4726], ["Al", 0.2649, 0.7983, 0.8733], ["N", 0.5862, 0.5542, 0.7224], ["N", 0.7567, 0.0364, 0.6653], ["Si", 0.1134, 0.6494, 0.9404], ["Si", 0.4468, 0.4913, 0.7095], ["Al", 0.277, 0.8821, 0.7855], ["N", 0.8018, 0.7893, 0.597], ["O", 0.5854, 0.2172, 0.638], ["Si", 0.656, 0.8426, 0.5988], ["Al", 0.4459, 0.9873, 0.7109], ["N", 0.4484, 0.727, 0.5387], ["N", 0.7366, 0.3422, 0.7175], ["O", 0.9342, 0.4786, 0.6308], ["Si", 0.3232, 0.0061, 0.6353], ["N", 0.751, 0.117, 0.7529], ["Si", 0.7418, 0.1919, 0.85], ["Al", 0.2998, 0.5221, 0.8876], ["O", 0.7684, 0.5509, 0.7868], ["O", 0.2252, 0.4018, 0.8094], ["Al", 0.4303, 0.269, 0.6421]]}, "definitions": "The barrier for holes is the channel's valence edge less the insulator's, and that for electrons is the insulator's conduction edge less the channel's. By our own rule, the glass's valence edge passes over one filled level for every 20 anions, which in oxides usually puts it 0.2 to 0.7 eV under the highest, and with nitrogen can put it further. Its conduction edge passes over up to as many empty levels that are spread over fewer than ten atoms.", "run_times": ["r²SCAN and HSE06 on the channel's crystal in our DFT code (8 atoms): 49 s on 16 vCPUs (AMD EPYC).", "melt, quench and vibrations of the glass with PET-MAD, 6 runs (126 atoms): 1,967 to 2,327 s each on 4 vCPUs (Intel Xeon).", "r²SCAN relaxation of the glass in our DFT code, 6 runs (126 atoms): 115 to 253 s each on 16 vCPUs (AMD EPYC, Intel Xeon).", "levels of the glass in our DFT code, once with HSE06 and twice with dielectric-dependent PBE0, 6 runs (126 atoms): 173 to 290 s each on 16 vCPUs (AMD EPYC, Intel Xeon).", "melt and quench of the insulator on the channel with PET-MAD, 10 runs (250 atoms): 759 to 1,618 s each on 16 vCPUs (AMD EPYC, Intel Xeon).", "r²SCAN relaxation of the stack in our DFT code, 10 runs (250 atoms): 157 to 371 s each on 16 vCPUs (AMD EPYC, Intel Xeon)."]}